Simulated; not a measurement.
{"formula": "Rb3Sc3CrTe8", "space_group": "R-3m", "property": "altermagnetism and spin splitting", "method": {"name": "r²SCAN+rVV10", "program": "dft", "known_error": "Its classing of a given order agreed with a second analysis for all 137 antiferromagnets in our tests, so it is as sure as the calculated order and structure."}, "notes": ["The values leave out spin–orbit coupling.", "The remaining notes are on the crystal's structure and ground state.", "r²SCAN+rVV10 can give a metal moments that are too large, or that the real one lacks, and can choose the wrong order."], "structure": {"cell": {"a": 8.255, "c": 26.164}, "sites": [["Rb", "9d", 0.5, 0, 0.5], ["Sc", "9e", 0.5, 0, 0], ["Cr", "3a", 0, 0, 0], ["Te", "6c", 0, 0, 0.269], ["Te", "18h", 0.1609, 0.8391, 0.062]], "relaxed_in": "r²SCAN+rVV10", "starting_structure": "a calculated one from the Alexandria database"}, "values": {"is_altermagnet": false, "largest_spin_moment_within_a_sphere_μB": 3.2}, "ground_state": {"method": "r²SCAN+rVV10", "program": "dft", "energy_above_hull_meV_per_atom": 44, "magnetic_order": "antiferromagnetic"}, "notes_on_the_results": {"notes": ["In the calculated order, spins are opposed in 2/3 of the Cr–Cr pairs at 8.26 Å and in 1/3 at 9.94 Å. The real crystal's pattern can be another.", "It isn't an altermagnet, since a translation takes one spin's atoms to the other's, which makes the two spins' bands the same at every k-point. None of the orders that were searched is one.", "The remaining notes are on the crystal's structure and ground state.", "The ground state's Fermi level lies about 0.5 eV below a gap of about 0.7 eV, with 2 holes between them for every 30 atoms.", "Spin–orbit coupling takes the ground state's density of states at the Fermi level from 0.16 to 0.21 per eV per atom."]}}